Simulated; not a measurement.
{"formula": "SrCu2GeSe4", "space_group": "Ama2", "property": "Seebeck coefficient against doping and temperature", "of": {"carriers": "electrons"}, "method": {"name": "Boltzmann equation at a constant relaxation time, on HSE06's bands with spin–orbit coupling, as our own script fitted them to its levels and r²SCAN's", "program": "The DFT code and BoltzTraP2 26.3.1", "known_error": "In our tests on 16 doped crystals with gaps under 1 eV in r²SCAN, it missed 66 measured coefficients by 20 μV/K in the median, and nine in ten by under 70."}, "notes": ["BoltzTraP2 interpolated the bands from 267 k-points that symmetry leaves distinct, and misses further points near the edges by about 2 meV.", "Each mass is that of one parabolic band with as many electrons and the same conductivity or Seebeck coefficient.", "The values without an axis are for grains of all orientations side by side.", "While one sign of carrier conducts, the coefficient depends on how the relaxation time changes with energy, and not on its length. The second set of values has scattering in proportion to the density of states, which in doped crystals missed measurements by more, nearly always falling short, and sometimes had the wrong sign.", "The highest power factor is sought among the dopings of 10¹⁷ to 10²¹ per cm³ that give the coefficient the carriers' own sign, and leave the Fermi level within 0.5 eV of the gap.", "Doping only moves the Fermi level in the static crystal's bands, which is crude at 10²¹ per cm³. Phonon drag and polarons are left out, and whether the crystal can be so doped or so heated isn't calculated.", "The remaining notes are on the crystal's structure and ground state.", "r²SCAN puts Cu's and Ag's filled d levels too high, so such a compound's gap is typically 0.6 to 1.1 eV too narrow, and can close."], "caution": "Some of these results are doubtful; see the notes after them.", "values": {"net_doping_per_cm3": [1e+18, 1e+19, 1e+20, 1e+21], "seebeck_coefficient_microvolt_per_K": {"300 K": [-483, -288, -121, -32], "600 K": [-583, -386, -200, -58], "900 K": [-639, -441, -248, -79]}, "seebeck_coefficient_with_scattering_by_density_of_states_microvolt_per_K": {"300 K": [-424, -232, -73, -10], "600 K": [-516, -320, -137, -20], "900 K": [-572, -374, -184, -32]}, "seebeck_coefficient_by_axis_microvolt_per_K": {"a": {"300 K": [-483, -289, -121, -34], "600 K": [-584, -387, -201, -59], "900 K": [-640, -442, -249, -78]}, "b": {"300 K": [-482, -287, -119, -31], "600 K": [-579, -382, -196, -57], "900 K": [-634, -436, -244, -78]}, "c": {"300 K": [-483, -288, -121, -31], "600 K": [-584, -387, -201, -58], "900 K": [-640, -442, -249, -80]}}, "conductivity_over_relaxation_time_1e18_per_ohm_m_s": {"300 K": [0.05, 0.5, 4.7, 34], "600 K": [0.045, 0.45, 4.3, 32], "900 K": [0.04, 0.4, 3.9, 29]}, "conductivity_over_relaxation_time_by_axis_1e18_per_ohm_m_s": {"a": {"300 K": [0.068, 0.68, 6.4, 48], "600 K": [0.062, 0.61, 5.9, 44], "900 K": [0.055, 0.54, 5.3, 39]}, "b": {"300 K": [0.026, 0.26, 2.4, 16], "600 K": [0.023, 0.23, 2.2, 15], "900 K": [0.02, 0.2, 1.9, 13]}, "c": {"300 K": [0.057, 0.57, 5.4, 40], "600 K": [0.052, 0.52, 5.0, 37], "900 K": [0.046, 0.46, 4.4, 33]}}, "undoped_seebeck_coefficient_microvolt_per_K": {"900 K": -302}, "undoped_seebeck_coefficient_with_scattering_by_density_of_states_microvolt_per_K": {"900 K": -641}, "undoped_seebeck_coefficient_by_axis_microvolt_per_K": {"a": {"900 K": -98}, "b": {"900 K": -438}, "c": {"900 K": -574}}, "undoped_conductivity_over_relaxation_time_1e18_per_ohm_m_s": {"900 K": 0.00025}, "undoped_conductivity_over_relaxation_time_by_axis_1e18_per_ohm_m_s": {"a": {"900 K": 0.0004}, "b": {"900 K": 0.00011}, "c": {"900 K": 0.00024}}, "undoped_carriers_of_each_sign_per_cm3": {"900 K": 4000000000000000.0}, "fermi_level_above_the_conduction_band_bottom_eV": {"300 K": [-0.08, -0.02, 0.07, 0.3], "600 K": [-0.22, -0.1, 0.04, 0.29], "900 K": [-0.39, -0.21, -0.01, 0.26]}, "conductivity_mass_in_electron_masses": {"300 K": [0.56, 0.56, 0.6, 0.82], "600 K": [0.62, 0.62, 0.65, 0.88], "900 K": [0.7, 0.71, 0.73, 0.99]}, "seebeck_mass_in_electron_masses": {"300 K": [0.92, 0.93, 0.98, 1.1], "600 K": [1.0, 1.0, 1.0, 0.99], "900 K": [1.0, 1.0, 1.0, 0.91]}, "highest_power_factor_over_relaxation_time_1e10_W_per_m_K2_s": {"300 K": 6.9, "600 K": 19, "900 K": 29}, "doping_at_that_power_factor_per_cm3": {"300 K": 1e+20, "600 K": 3e+20, "900 K": 3e+20}, "seebeck_coefficient_at_that_power_factor_microvolt_per_K": {"300 K": -118, "600 K": -138, "900 K": -162}, "gap_of_these_bands_eV": 1.7}, "structure": {"cell": {"a": 10.763, "b": 10.816, "c": 6.57}, "sites": [["Sr", "4a", 0, 0, 0], ["Cu", "8c", 0.1301, 0.2189, 0.4054], ["Ge", "4b", 0.25, 0.3536, 0.903], ["Se", "4b", 0.25, 0.0522, 0.2451], ["Se", "4b", 0.25, 0.3934, 0.2587], ["Se", "8c", 0.0765, 0.2471, 0.7589]], "relaxed_in": "r²SCAN", "starting_structure": "a calculated one from the Materials Project"}, "ground_state": {"method": "r²SCAN", "program": "dft", "energy_above_hull_meV_per_atom": 12, "magnetic_order": "none"}, "notes_on_the_results": {"notes": ["The bands are r²SCAN's, corrected by a fit to HSE06's own levels at 49 k-points. Near the edges the fit misses a point that is left out of it by about 15 meV, on average.", "The bands have a gap of 1.70 eV, against a gap of 0.92 eV in r²SCAN with spin–orbit coupling.", "Within 0.3 eV of their bottom, the conduction bands have minima at a point near k = (0, 0, 0.64) (2 valleys) and at Γ (one valley, 0.12 eV higher). Here k is in the reciprocal axes of the conventional cell. Near the valence band's top the fit misses one of HSE06's own levels by 32 meV. Valleys with a barrier of under 15 meV between them count as one.", "The undoped values hang on the gap, and the coefficient above all on the assumption that electrons and holes have the same relaxation time. At 900 K they hold only for a perfect crystal, since a real one's defects can outnumber so few carriers. At 900 K the coefficient can be tens of μV/K off, since the sums count no state over 18 kT from the Fermi level. At 300 and 600 K the gap is too wide for the sums to give them."]}, "run_times": {"this_property": ["r²SCAN+SOC single point with band energies, 9 runs (16 atoms, 48 k-points): from 39 s (bands at 9 k-points) to 2.1 min (bands at 13 k-points) on 16 vCPUs, summing to 12 min.", "Gaussian-process model of a hybrid's correction to the bands, 4 runs: 2 to 3 s each on 4 vCPUs (AMD EPYC), summing to 10 s.", "HSE06+SOC single point with band energies, 7 runs (16 atoms, 16 k-points, bands at 6 k-points, light settings): 1.9 to 3.2 min each on 32 vCPUs (AMD EPYC), summing to 17 min.", "BoltzTraP2, band interpolation and Boltzmann transport (16 atoms, 16 bands, 267 irreducible k-points): 13 s on 4 vCPUs (AMD EPYC).", "BoltzTraP2, band interpolation and search for valleys (16 atoms, 16 bands, 267 irreducible k-points): 9 s on 4 vCPUs (AMD EPYC).", "Together these used 12 vCPU-hours."]}}